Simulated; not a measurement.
{"reaction": "Ga(tfac) → Ga + tfac", "what": "Loss of tfac from (trifluoroacetylacetonato)gallium as a radical, in the gas", "ligands": {"tfac": "trifluoroacetylacetonato"}, "about": "Each species is calculated as one uncharged molecule in vacuum, in its lowest form found, whatever its form in a real solid, liquid or vapour. Molecules are chosen to fill series, and some have never been made.", "series": ["Loss of tfac from M(tfac) as a radical, in the gas", "Loss of X from GaX as a radical, in the gas"], "method": {"program": "The DFT code, in Gaussian basis sets, with all electrons and scalar relativity (X2C).", "structures": "Shapes, conformers and spins were searched with the learned potential OrbMol-v2. The lowest few of each spin were then relaxed in PBE0-D3(BJ), which also gave the harmonic vibrations. That used x2c-TZVPPall on C and H, and the energies' basis on other atoms.", "energies": "Single points on those structures, each with a search for lower electronic states, in x2c-TZVPPall (quadruple zeta from K on) with added diffuse functions, and with no counterpoise correction. Open shells are unrestricted, and so is a singlet where that lowers it. Each species has the spin that is lowest in ωB97M-V, which is the main method. ωB97M(2) is a double hybrid.", "CCSD(T)": "On restricted Hartree–Fock orbitals, in x2c-TZVPPall, plus MP2's change on going to x2c-QZVPPall with added diffuse functions. Hf to Hg instead have cc-pwCVTZ-PP and cc-pwCVQZ-PP, with core potentials. The valence is correlated, with any shells just under it, and the rest is frozen. It isn't extrapolated to a complete basis.", "thermal_terms": "An ideal gas at 1 bar, of rigid rotors with PBE0-D3(BJ)'s unscaled harmonic vibrations. The entropy of modes under about 100 cm⁻¹ is damped by Grimme's formula. Only one conformer counts, so entropies and free energies of floppy molecules are rough. All the methods share these terms, and the spin–orbit shift.", "charges_and_bond_orders": "Intrinsic charges and spin populations come from the DFT code's own form of intrinsic atomic orbitals, and bond orders are Wiberg–Mayer indices in similar orbitals.", "spin_orbit_coupling": "Only degenerate radicals' first-order lowering is counted, from their PBE0 orbitals, or for a free atom from the DFT code's built-in PBE atom."}, "check_against_measurements": "This reaction counts as unchecked, as the check had too few cases like it. On 36 measured main-group bond enthalpies (nearly all to H, halogens or alkyls, and none of them to Ga or In), ωB97M-V is off by a mean of 10 kJ/mol (3.1%), and passes the marks that were set beforehand.", "check_of_the_search": "Of 139 random reactions that were searched again, with 2.5 times the effort and other random starts, 0 of 263 species and 2 of 32 saddles came out over 4 kJ/mol lower. The largest fall in a barrier was 41 kJ/mol (13%). The reaction enthalpies moved by a mean of 0.1 kJ/mol (0.04%). That leaves out 1 whose repeat hadn't ended.", "products_less_reactants": {"enthalpy_at_298_K_kJ_per_mol": {"ωB97M-V": 423.5, "PBE0-D3(BJ)": 419.6, "r²SCAN-D4": 426.6, "ωB97M(2)": 431.0, "CCSD(T)": 422.8}, "agreement": "The 5 values agree on its sign. They span 11 kJ/mol, or 3% of ωB97M-V's.", "its_parts_kJ_per_mol": {"ωB97M-V electronic energy": 435.6, "spin–orbit shift": -7.1, "PBE0-D3(BJ) zero-point energy": -7.7, "heating to 298 K": 2.7}, "PBE0-D3(BJ)_entropy_at_298_K_J_per_mol_K": 138, "ωB97M-V_Gibbs_energy_at_1_bar_kJ_per_mol": {"298 K": 382, "500 K": 353, "700 K": 324}, "D3(BJ)_dispersion's_part_of_PBE0's_value_kJ_per_mol": 7.3}, "the_broken_bond_in_PBE0-D3(BJ)": {"ligand": "tfac", "binds": "by 2 of its 2 possible donor atoms", "distances_Å": {"Ga–O": [2.057, 2.063]}, "sum_of_those_bonds'_orders": 0.96, "ligand's_intrinsic_charge_e": -0.45, "ligand's_Bader_charge_e": -0.76, "electronic_energy_to_part_the_unrelaxed_fragments_kJ_per_mol": 482, "their_relaxation_afterwards_kJ_per_mol": {"the rest": 0, "the ligand": -52}}, "ceilings_on_the_rate": {"method": "A rough ceiling, as no path was searched: the equilibrium constant, times the rate at which the two products would rejoin if every collision of hard spheres 5 Å across did so, and at most kT/h. A barrier to rejoining, a change of spin or the need to line up makes the real rate lower, perhaps by powers of ten. It's the forward rate alone, in the high-pressure limit, so a small molecule at a reactor's pressure can be far slower, and a surface far faster. The rates aren't checked against measurements, and an error of 10 kJ/mol changes one 8-fold at 300 °C. The methods share their entropies, whose error can be tenfold too, and isn't in the spread.", "200 °C": {"log10_of_the_rate_per_s": {"ωB97M-V": -29.7, "PBE0-D3(BJ)": -29.3, "r²SCAN-D4": -30.1, "ωB97M(2)": -30.5, "CCSD(T)": -29.6}, "spread_across_methods_in_powers_of_ten": 1.3, "in_ωB97M-V": {"set_by": "the products' parting", "ΔH_kJ_per_mol": 425, "log10_of_the_prefactor_of_exp(−ΔH/RT)_per_s": 17.2}}, "300 °C": {"log10_of_the_rate_per_s": {"ωB97M-V": -21.5, "PBE0-D3(BJ)": -21.2, "r²SCAN-D4": -21.8, "ωB97M(2)": -22.2, "CCSD(T)": -21.5}, "spread_across_methods_in_powers_of_ten": 1.0, "in_ωB97M-V": {"set_by": "the products' parting", "ΔH_kJ_per_mol": 425, "log10_of_the_prefactor_of_exp(−ΔH/RT)_per_s": 17.2}}, "400 °C": {"log10_of_the_rate_per_s": {"ωB97M-V": -15.8, "PBE0-D3(BJ)": -15.5, "r²SCAN-D4": -16.0, "ωB97M(2)": -16.4, "CCSD(T)": -15.7}, "spread_across_methods_in_powers_of_ten": 0.9, "in_ωB97M-V": {"set_by": "the products' parting", "ΔH_kJ_per_mol": 426, "log10_of_the_prefactor_of_exp(−ΔH/RT)_per_s": 17.3}}}, "species": [{"species": "Ga(tfac)", "name": "(trifluoroacetylacetonato)gallium", "formula": "C5H4F3GaO2", "spin": "singlet", "spins_tried": ["singlet", "triplet"], "starts_relaxed": {"by the learned potential": 30, "by DFT, until clearly higher": 4}, "in_PBE0-D3(BJ)": {"bonds_to_the_centre": [{"ligand": "tfac", "count": 1, "binds": "by 2 of its 2 possible donor atoms", "distances_Å": {"Ga–O": [2.057, 2.063]}, "sum_of_those_bonds'_orders": 0.96, "ligand's_intrinsic_charge_e": -0.45}], "angles_degrees": {"O–Ga–O": [85]}, "centre's_charge_e": {"intrinsic": 0.45, "Bader": 0.76}, "dipole_moment_D": 3.24, "highest_filled_level_eV": -7.09, "orbital_gap_eV": 4.91, "zero_point_energy_kJ_per_mol": 234.4, "entropy_at_298_K_J_per_mol_K": 447, "strongest_harmonic_infrared_bands_[cm⁻¹,km/mol]": [[1196, 250], [1218, 194], [1334, 391], [1590, 271], [1675, 591]], "atoms_Å": "Ga 0.000 0.000 0.000; F 5.031 -1.760 -0.878; C 4.105 -1.470 0.040; F 3.889 -2.571 0.760; F 4.615 -0.541 0.849; C 2.787 -0.973 -0.575; O 1.913 -0.697 0.290; C 2.690 -0.881 -1.949; C 1.525 -0.437 -2.601; C 1.504 -0.368 -4.095; O 0.470 -0.083 -2.008; H 3.542 -1.162 -2.547; H 1.286 0.657 -4.399; H 0.688 -0.991 -4.467; H 2.442 -0.689 -4.543"}}, {"species": "Ga", "name": "gallium atom", "formula": "Ga", "spin": "doublet", "⟨S²⟩_in_ωB97M-V": 0.753, "spins_tried": ["doublet", "quartet"], "in_PBE0-D3(BJ)": {"centre's_intrinsic_spin_population": 1.0, "dipole_moment_D": 0.0, "highest_filled_level_eV": -3.76, "orbital_gap_eV": 1.87, "zero_point_energy_kJ_per_mol": 0.0, "entropy_at_298_K_J_per_mol_K": 169, "atoms_Å": "Ga 0.000 0.000 0.000"}}, {"species": "tfac", "name": "the neutral radical of the trifluoroacetylacetonato ligand", "formula": "C5H4F3O2", "smiles": "CC(=O)C=C([O])C(F)(F)F", "spin": "doublet", "⟨S²⟩_in_ωB97M-V": 0.773}], "run_times": ["search over shapes, conformers and spins, with the learned potential OrbMol-v2, 2 runs (14 to 15 atoms): 53 to 103 s each on 4 vCPUs (AMD EPYC).", "PBE0-D3(BJ) relaxations and vibrations, in the DFT code, 2 runs (14 to 15 atoms): 89 to 512 s each on 8 vCPUs (AMD EPYC).", "single points in four functionals, with PBE0's charges and bond orders, in the DFT code, 2 runs (14 to 15 atoms): 87 to 172 s each on 8 vCPUs (AMD EPYC).", "PBE0-D3(BJ) relaxations and vibrations, in the DFT code (1 atoms): 8 s on 4 vCPUs (AMD EPYC).", "single points in four functionals, with PBE0's charges and bond orders, in the DFT code (1 atoms): 12 s on 4 vCPUs (AMD EPYC).", "CCSD(T) in a triple-zeta basis, and MP2 in a quadruple-zeta one, in the DFT code (15 atoms): 704 s on 16 vCPUs (AMD EPYC).", "CCSD(T) in a triple-zeta basis, and MP2 in a quadruple-zeta one, in the DFT code (1 atoms): 7 s on 4 vCPUs (AMD EPYC).", "CCSD(T) in a triple-zeta basis, and MP2 in a quadruple-zeta one, in the DFT code, in which at least one calculation stopped for want of memory (14 atoms): 217 s on 16 vCPUs (AMD EPYC).", "CCSD(T) in a triple-zeta basis, and MP2 in a quadruple-zeta one, in the DFT code (14 atoms): 1,114 s on 32 vCPUs (AMD EPYC).", "PBE0-D3(BJ) single points of the two unrelaxed fragments, in the DFT code (14 atoms): 35 s on 4 vCPUs (AMD EPYC)."]}